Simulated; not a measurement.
{"formula": "FeO", "space_group": "R-3m", "property": "a calculation that gave no result", "of": "relaxed structure and ground state", "method": {"name": "r²SCAN0", "program": "dft", "in_general": "The crystal is relaxed with density functional theory in a plane-wave PAW code, using r²SCAN0, a hybrid of r²SCAN with a quarter of exact exchange, with spin. DFT starts from a learned potential's guess (PET-MAD or PET-OMat) where that lies near the starting structure, and from the starting structure too where the guess goes far. A few collinear magnetic orders are tried wherever a moment survives, and the relaxation keeps the starting symmetry unless such an order lowers it. All this is at 0 K, for perfectly ordered crystals, without zero-point energy, spin–orbit coupling, a Hubbard U or long-range dispersion forces. Here r²SCAN relaxes each crystal first and searches its magnetic orders. r²SCAN0 then relaxes it again on a coarser k-mesh, and its energy is corrected to the usual mesh by the change that r²SCAN shows between the two. In HSE06, where we tested it, that leaves an error of about 2 meV per atom in an insulator, and up to 20 in a metal. Where both functionals give a crystal no moments and a gap of over 0.15 eV, and r²SCAN shows that the coarser mesh displaces its structure, that is corrected in the same way.", "caveats": ["Real wüstite lacks some of its Fe. This is ideal FeO, starting from the slightly rhombohedral cell that was measured at 10 K."]}, "notes": ["Its times may leave out other runs that it had begun."], "structure": {"relaxed_in": null, "starting_structure": "a measured one from the Crystallography Open Database", "before_relaxation": {"space_group": "R-3m", "cell": {"a": 3.037, "c": 7.553}, "sites": [["Fe", "3a", 0, 0, 0], ["O", "3b", 0, 0, 0.5]]}}, "notes_on_the_results": {"notes": ["It was stopped before it finished."]}, "run_times": {"this_calculation": ["r²SCAN single point, 14 runs: from 3 s (2 atoms, 1,024 k-points, spin-polarised, light settings) to 4.4 min (8 atoms, 128 k-points, spin-polarised) on 4 vCPUs (Intel Xeon), summing to 9.6 min.", "r²SCAN single point (8 atoms, 3,456 k-points, spin-polarised): 56 s on 16 vCPUs (Intel Xeon).", "r²SCAN relaxation (2 atoms, 16×16×16 k-mesh, spin-polarised, 13 steps): 5.4 min on 4 vCPUs (Intel Xeon).", "r²SCAN relaxation, 6 runs (spin-polarised): from 33 s (4 atoms, 864 k-points, 11 steps) to 8.8 min (8 atoms, 432 k-points, 18 steps) on 16 vCPUs, summing to 30 min.", "r²SCAN relaxation, 3 runs (8 atoms, spin-polarised): from 3.5 min (3,456 k-points, 2 steps) to 14 min (3,456 k-points, 14 steps) on 32 vCPUs, summing to 21 min.", "r²SCAN relaxation, with its SCF unconverged, 4 runs (8 atoms, spin-polarised): from 45 s (432 k-points, 5 steps) to 19 min (3,456 k-points, 6 steps) on 16 vCPUs, summing to 29 min.", "r²SCAN+U single point, 21 runs: from 2 s (2 atoms, 7×7×7 k-mesh, light settings) to 23 s (2 atoms, 8×8×8 k-mesh, spin-polarised) on 4 vCPUs (AMD EPYC), summing to 2.1 min.", "r²SCAN+U search for the lowest filling of the orbitals, 2 runs (spin-polarised, light settings): 3 s (4 atoms, 64 k-points) and 6 s (2 atoms, 5×5×5 k-mesh) on 4 vCPUs (AMD EPYC).", "r²SCAN0 single point, unfinished, 2 runs (8 atoms, 1,024 k-points, spin-polarised): 5.0 to 20 h each on 16 vCPUs (Intel Xeon).", "PBEsol+U single point, 8 runs (spin-polarised): from 1 s (2 atoms, 5×5×5 k-mesh) to 5 s (8 atoms, 36 k-points) on 4 vCPUs (AMD EPYC), summing to 18 s.", "PBEsol+U search for the lowest filling of the orbitals, 3 runs (spin-polarised, light settings): from 5 s (2 atoms, 5×5×5 k-mesh) to 49 s (8 atoms, 36 k-points) on 4 vCPUs (AMD EPYC), summing to 74 s.", "r²SCAN0 single point, 4 runs (spin-polarised): from 3.8 min (2 atoms, 16×16×16 k-mesh) to 13 min (4 atoms, 2,048 k-points) on 16 vCPUs (AMD EPYC), summing to 27 min.", "Together these used 435 vCPU-hours."]}}